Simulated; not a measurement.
{"property": "migration barrier of a dopant or an impurity", "host": "ZnS", "host_structure": "zinc-blende", "guest": "Ti", "defect": "interstitial Ti", "charge": 2, "unpaired_electrons": 2, "choice_of_charge": "A rough first look in r²SCAN tried the charges +4, +3, +2, +1 and 0. This one was taken as the lowest of those over part of the gap. It needn't be the stable one at a given Fermi level.", "definition": "The highest point of the lowest path that was found on which the guest can travel without end in at least one direction, counted from the defect's lowest form (a form is a relaxed local minimum), at a fixed charge and spin. As for diffusion in equilibrium, the path needn't pass through that form, though a guest that starts there has to get out of it first. The guest may take a host atom's site while that atom stays beside it (within 3.3 Å for the lowest form, unless the path has a lower one, and about 4.7 Å on the way, or 0.3 Å more in the larger cell). It leaves out the energy to form the defect, and any trapping at others.", "method": "Plane-wave PAW DFT in our DFT code, on the host's r²SCAN lattice, with the supercell fixed and all atoms free. Forms were relaxed from many starts and joined by climbing-image elastic bands, in r²SCAN at 420 eV, in 64 sites with 2×2×2 k-points. The search then went on from its low forms and hops in 216 sites with one mean-value k-point. In all it took 96 relaxations and 53 bands in r²SCAN. r²SCAN's barrier is from single points on the deciding structures, at 520 eV with 2×2×2 k-points. HSE06's adds to each of those the change from r²SCAN to HSE06 in the 64-site cell, where both relaxed the forms and the bands. HSE06 had no search of its own. The number of unpaired electrons was held, and a path on which it changes could be lower. A charged cell has a uniform background, and no correction, which would nearly cancel in a barrier. There is no zero-point, thermal, spin–orbit or added dispersion term.", "known_errors": "Against measured barriers of interstitials, r²SCAN missed 13 in covalent semiconductors, mostly silicon, by 0.11 eV on average (at worst 0.75 too low); 5 of H, Li and He in TiO₂, SnO₂ and In₂O₃ by 0.42 eV on average (at worst 1.15 too low); and 10 loosely measured ones, most in nitrides, by 0.43 eV on average (at worst 1.15 too low). HSE06 did about as well. None was of a halogen or in HfO₂, ZrO₂ or Al₂O₃, and a measured barrier can include trapping or be along a harder direction. The search can miss a lower form or path. A second one, with other random starts and twice the effort, moved 3 of 97 barriers by over 0.1 eV. VASP, on the same structures, came within 0.02 eV of 18 r²SCAN barriers of closed-shell defects in hosts with a gap, on average, and 0.11 at worst.", "migration_barrier_eV": {"r2SCAN": 1.21, "HSE06": 1.22}, "r2SCAN_barrier_is_for_travel": "in all three dimensions", "directions": {"about": "These are r²SCAN's as relaxed, and those by extent count from form A. Directions and planes are in the conventional cell, and stand for their equivalents, which together may span more dimensions than one path does. All but the lowest had a lighter search, and so are upper bounds.", "r2SCAN_barriers_by_extent_of_travel_eV": {"in all three dimensions": 1.21}}, "path": {"about": "Structures and energies here are r²SCAN's as relaxed, before the final single points, and energies count from form A. A letter stands for all of a form's copies by symmetry, and a hop may be taken either way. Up to five of the lowest forms are listed, with those on the path. Other atoms than those named may lie well off their sites.", "forms": {"A": {"r2SCAN_energy_eV": 0.0, "is": "Ti between the sites. Nearest to the guest are 6 S at 2.61 to 2.66 Å and 4 Zn at 2.64 to 2.69 Å."}, "B": {"r2SCAN_energy_eV": 0.42, "is": "Ti on a site of Zn, with a displaced Zn atom 2.8 Å from it. Nearest to the guest are 4 S at 2.40 to 2.48 Å and 1 Zn at 2.76 Å."}, "C": {"r2SCAN_energy_eV": 0.42, "is": "Ti between the sites. Nearest to the guest are 4 S at 2.40 Å and 6 Zn at 2.88 to 2.90 Å."}, "D": {"r2SCAN_energy_eV": 0.98, "is": "Ti on a site of Zn, with a displaced Zn atom 2.7 Å from it. Nearest to the guest are 4 S at 2.41 to 2.43 Å and 1 Zn at 2.72 Å."}}, "hops": [{"hop": 1, "between": ["A", "B"], "largest_moves": "Zn by 2.5 Å and Ti by 2.3 Å", "r2SCAN_energies_along_it_eV": [0.0, 0.17, 0.66, 0.88, 0.93, 1.21, 0.64, 0.42], "is_the_highest": true, "its_moments_or_occupations_change_on_the_way": true}], "a_sequence_of_hops_that_repeats": [1, 1], "at_the_highest_saddle": "Nearest to the guest are 3 S at 2.42 to 2.48 Å."}, "r2SCAN_as_relaxed_by_sites_in_the_supercell_eV": {"64": 1.24, "216": 1.21, "64, for the larger cell's form and saddle": 1.24}, "structures": {"about": "The cells are the host's r²SCAN ones. The atoms are those within 4.5 Å of the guest, in Å from it, as r²SCAN relaxed them. The saddle needn't lie beside the lowest form.", "space_group": "F-43m (216)", "conventional_cell_ang": [[5.389, 0.0, 0.0], [0.0, 5.389, 0.0], [0.0, 0.0, 5.389]], "supercell_ang": [[0.0, -16.167, 0.0], [-16.167, 0.0, 0.0], [0.0, 0.0, -16.167]], "lowest_form": ["Ti 0.00 0.00 0.00", "S 0.01 -2.61 -0.01", "S 0.01 -0.01 -2.61", "S 2.61 -0.01 -0.01", "Zn 1.50 1.54 1.54", "Zn -1.54 -1.49 1.54", "Zn -1.54 1.54 -1.50", "S 0.00 2.66 0.00", "S 0.00 0.00 2.66", "S -2.66 0.00 0.00", "Zn 1.56 -1.55 -1.55", "Zn 1.37 -4.04 1.37", "Zn -1.37 -4.04 -1.37", "Zn 1.37 1.37 -4.04", "Zn -1.37 -1.37 -4.04", "Zn 4.04 -1.37 1.37", "Zn 4.04 1.37 -1.37"], "highest_saddle": ["Ti 0.00 0.00 0.00", "S 2.15 0.82 0.76", "S -0.76 0.82 -2.15", "S -0.84 -2.18 0.83", "Zn 0.79 2.18 2.07", "Zn -2.08 2.18 -0.79", "Zn -2.20 -0.55 2.19", "Zn 0.63 -3.13 -0.64", "S 1.97 -1.89 -1.98", "S -0.63 0.73 3.31", "S -3.32 0.73 0.62", "S -0.65 3.38 0.64", "Zn 3.43 -0.62 2.05", "Zn -2.06 -0.62 -3.44", "Zn 3.42 2.13 -0.70", "Zn 0.70 2.13 -3.42", "Zn 0.71 -3.42 2.26", "Zn -2.26 -3.42 -0.72", "S 2.05 -1.96 3.38", "S -3.39 -1.96 -2.06", "S 2.04 3.43 -2.04"]}, "warnings_in_any_run_including_those_set_aside": {"cutoff_below_recommended": "The cutoff of 420 eV is below the recommended 500 eV.", "changed_orbitals": "An atom's p, d or f electrons moved to other orbitals or atoms between two SCF runs.", "neb_electronic_states": "The barrier may be based on energies from two different electronic states.", "neb_end_point": "The last end point is at least 0.401 eV higher than another geometry on the same side of the energy maximum, so the barrier from this end point is underestimated."}, "run_times": ["a first look at one charge, with several r²SCAN relaxations side by side, in our DFT code (65 atoms): 1,275 s on 16 vCPUs (AMD EPYC).", "a stretch of the search, which is many r²SCAN relaxations and elastic bands, in our DFT code, 11 runs (65 atoms): 1,274 to 7,129 s each on 16 vCPUs (AMD EPYC).", "r²SCAN single point, in our DFT code, 4 runs (65 atoms): 37 to 64 s each on 16 vCPUs (AMD EPYC).", "a stretch of the search, which is many r²SCAN relaxations and elastic bands, in our DFT code, 2 runs (217 atoms): 6,117 to 7,708 s each on 32 vCPUs (AMD EPYC).", "r²SCAN single point, at the higher cutoff and on the finer mesh, in our DFT code, 2 runs (217 atoms): 585 to 619 s each on 16 vCPUs (AMD EPYC).", "r²SCAN single point, at the higher cutoff and on the finer mesh, in our DFT code, 2 runs (217 atoms): 540 to 549 s each on 32 vCPUs (AMD EPYC).", "relaxations in r²SCAN and then in HSE06, in our DFT code (65 atoms): 713 s on 16 vCPUs (AMD EPYC).", "elastic bands in r²SCAN and then in HSE06, with their ends' relaxations, in our DFT code (65 atoms): 1,881 s on 16 vCPUs (AMD EPYC).", "elastic bands in r²SCAN and then in HSE06, with their ends' relaxations, in our DFT code, 2 runs (65 atoms): 1,319 to 3,190 s each on 32 vCPUs (AMD EPYC, Intel Xeon).", "HSE06 single point, in our DFT code (65 atoms): 469 s on 16 vCPUs (AMD EPYC)."]}